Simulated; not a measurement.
{"formula": "MoFe14Si", "space_group": "Cmmm", "property": "Bader charges", "method": {"name": "r²SCAN, with Bader's analysis of the density", "program": "our DFT code", "known_error": "In our tests on over 100 crystals, our DFT code's and VASP's mean charges of an element differed by 0.01 e in the median, and by about 0.3 e at most, in perchlorates, where our DFT code's match a calculation with all the electrons."}, "notes": ["Sites are numbered by element in the order of the structure's list, and are given only where an element's atoms differ by 0.05 e or more.", "A Bader charge is not an oxidation state: in a salt it's usually smaller, and in an alloy it also counts how the atoms share the space.", "Our own script averages the atoms' charges, and gives any maximum of the density on a bond between two like atoms of a non-metal or metalloid to those atoms.", "Electrons between the atoms, as in an electride, count as an atom's unless the density has a maximum there.", "The remaining notes are on the crystal's structure and ground state.", "r²SCAN puts the magnetic metals Cr, Fe and Co too low in energy beside many of their compounds, so one that has been made can seem unstable, most of all where that element is among its competing phases.", "r²SCAN can give a metal moments that are too large, or that the real one lacks, and can choose the wrong order."], "values": {"mean_charges_e": {"Mo": 0.3, "Fe": 0.01, "Si": -0.4}, "charges_of_unlike_sites_e": {"Fe1": 0.0, "Fe2": 0.0, "Fe3": -0.06, "Fe4": 0.04, "Fe5": 0.05, "Fe6": -0.02}, "mean_basin_volumes_Å3": {"Mo": 14.1, "Fe": 11.5, "Si": 14.0}}, "structure": {"cell": {"a": 5.762, "b": 8.115, "c": 8.115}, "sites": [["Mo", "2a", 0, 0, 0], ["Fe", "2c", 0.5, 0, 0.5], ["Fe", "2d", 0, 0, 0.5], ["Fe", "4e", 0.25, 0.25, 0], ["Fe", "4f", 0.25, 0.25, 0.5], ["Fe", "8n", 0, 0.2529, 0.2488], ["Fe", "8o", 0.2511, 0, 0.2551], ["Si", "2b", 0.5, 0, 0]], "relaxed_in": "r²SCAN", "starting_structure": "a calculated one from the Alexandria database"}, "ground_state": {"method": "r²SCAN", "program": "our DFT code", "energy_above_hull_meV_per_atom": 59, "magnetic_order": "ferrimagnetic"}, "run_times": {"this_property": ["Our DFT code, r²SCAN single point with Bader charges (16 atoms, 1,024 k-points, spin-polarised): 3.1 min on 16 vCPUs (Intel Xeon)."]}}